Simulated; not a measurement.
{"formula": "K2SBr2Cl4", "space_group": "I4/m", "property": "effective masses", "method": {"name": "r²SCAN+rVV10 without spin–orbit coupling or phonons, as the bare bands' conductivity masses, averaged over each edge's carriers at 300 K", "program": "The DFT code and BoltzTraP2 26.3.1", "known_error": "In our tests against HSE06 with spin–orbit coupling, r²SCAN's mean masses were 8% off for the electrons of 12 semiconductors and 13% off for the holes of nine, which were mostly too light."}, "notes": ["A carrier's mass is the harmonic mean over directions.", "The distance to the next band is the least at one k-point, among the states within 0.1 eV of the edge.", "Coordinates of k are in the reciprocal axes of the conventional cell.", "The remaining notes are on the crystal's structure and ground state.", "The gap of a halide in r²SCAN+rVV10 is typically 25 to 35% too narrow, by our tests."], "structure": {"cell": {"a": 6.884, "c": 10.027}, "sites": [["K", "4d", 0, 0.5, 0.25], ["S", "2a", 0, 0, 0], ["Br", "4e", 0, 0, 0.2486], ["Cl", "8h", 0.208, 0.2663, 0]], "relaxed_in": "r²SCAN+rVV10", "starting_structure": "a calculated one, made by putting other elements into a structure from the Materials Project or the Crystallography Open Database and relaxing it with the learned potential PET-OMat"}, "values": {"electron_mass_mₑ": 0.52, "electron_masses_by_direction_mₑ": {"in the ab plane": 0.63, "along c": 0.38}, "electron_density_of_states_mass_mₑ": 1.3, "effective_density_of_conduction_states_at_300_K_per_cm3": 3.7e+19, "conduction_bottom_at": "zone-boundary point k = (0.5, 0, 0.5)", "distance_to_the_next_conduction_band_eV": 1.13, "hole_mass_mₑ": 1.5, "hole_masses_by_direction_mₑ": {"in the ab plane": 3.0, "along c": 0.75}, "hole_density_of_states_mass_mₑ": 1.9, "effective_density_of_valence_states_at_300_K_per_cm3": 6.5e+19, "valence_top_at": "zone-boundary point k = (0, 0, 1)", "distance_to_the_next_valence_band_eV": 0.55}, "ground_state": {"method": "r²SCAN+rVV10", "program": "dft", "energy_above_hull_meV_per_atom": 17, "magnetic_order": "none"}, "run_times": {"this_property": ["r²SCAN+rVV10 single point with band energies (9 atoms, 4×4×4 k-mesh, bands at 36 k-points): 14 s on 4 vCPUs (Intel Xeon).", "r²SCAN+rVV10 single point with band energies, 5 runs (9 atoms, 4×4×4 k-mesh): from 8 s (bands at 158 k-points) to 17 s (bands at 320 k-points) on 16 vCPUs (Intel Xeon), summing to 57 s.", "BoltzTraP2, band interpolation and Boltzmann transport (9 atoms, 3 bands, 654 irreducible k-points): 20 s on 4 vCPUs (AMD EPYC).", "Together these used 17 vCPU-minutes."]}}